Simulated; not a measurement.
{"material": "amorphous SiO₂/largely crystalline HfO₂ with an oxide layer of Pm", "family": "dipole layers between amorphous silica and largely crystalline hafnia", "design": {"dopant": "Pm", "codopant": null, "share": 50}, "added_cations_1e14_per_cm2": {"Pm": 7.26}, "method": "Learned potentials made this structure. NEP89 quenched the two films, and PET-MAD relaxed them, and then, with every mass set to 25 u, melted the middle of the stack at 5000 K, held it at 3200 K for 4.5 ps, cooled it to 1400 K in 9 ps and then to 100 K, and relaxed it. r²SCAN in our DFT code at 500 eV (PAW, Γ point, dipole correction) then relaxed it for up to 12 steps, towards 0.12 eV/Å. Atoms tagged 0 stayed where the potentials put them, and those tagged 2 moved as one body. The undoped stacks' and crystalline oxides' values were calculated beforehand in our DFT code, with the same PAW files. A threshold shift is the vacuum step of a blank, which is the same stack with a layer of HfO₂, less this stack's. The learned potential is poor for open 4f shells, so it melted La in place of Pm, and only the DFT relaxation tells the two apart. There Pm is trivalent, with its 4f electrons held in the core, so their levels are left out of the gap.", "check_against_measurements": "This method missed its check: for six elements, differences between mean shifts were 0.32 V off, where 0.25 was allowed and predicting no change gives 0.44. That supports a large change's direction, and not its size. The other quantities are unchecked. No measured shift was compared for Pm.", "limits": "There is no silicon channel, gate metal or fixed charge, and the layer was put at the interface by hand. The potentials have no explicit long-range electrostatics. PET-MAD's energies favour large dipoles more than r²SCAN's do, so it probably exaggerates differences between layers. The slab's free faces can set its gap. The melt's height is fixed by an assumed volume for each oxide, which the added thickness mostly repeats.", "note": "This is one small glass. Its step scatters from glass to glass by 0.6 to 1.2 V, depending on the layer, so only the mean of many is a prediction. A state's shares are as our DFT code divides it among the atoms, and another division would give other shares.", "caution": "Some of these results are doubtful; see the notes after them.", "zero_of_the_shifts": "The blank only adds HfO₂ to HfO₂, which should shift nothing, yet its vacuum step lies 0.26 ± 0.05 V from that of the stack with no layer, for an unknown cause. So the zero of these shifts is unsure by about that much, and those from the blank were mostly more negative than the measured ones.", "threshold_shift_of_all_cells_V": {"mean": -0.532, "standard_error": 0.08, "cells": 127, "mean_from_the_stack_with_no_layer": -0.267}, "r2SCAN": {"vacuum_step_hafnia_less_silica_eV": 0.369, "slab_gap_eV": 3.219, "highest_filled_state_shares": {"O": 0.95, "Si": 0.0, "Hf": 0.05, "Pm": 0.0}, "lowest_empty_state_shares": {"O": 0.59, "Si": 0.38, "Hf": 0.0, "Pm": 0.02}, "threshold_shift_V": -2.16, "largest_force_left_eV_per_angstrom": 0.472, "dopants": {"Pm": {"effective_coordination_number": 5.49, "oxygen_bond_angstrom": 2.38, "share_of_its_oxygens_on_Si": 0.44, "share_of_its_oxygens_on_Hf": 0.65}}, "Si_O_Si_bridges": 39, "oxygens_on_one_Si": 18, "O_O_bonds": 0}, "structure_from_the_learned_potentials": {"cell_angstrom": [10.5, 10.5, 30.0], "elements": "O O Si O Si O Si O O O O Si O Si O O Si O O O O O O Si O O O O Si O O O Si Si Si O O Si O O Si O Si O O Si Si O O Si O Si Si O Si Si O O O O O O O O O O O Si O O Si Si Hf O O Hf O Hf Hf O O O O O O Hf O Hf O O O O O Hf Hf O Hf Hf O O Hf Hf O O Hf Hf Hf O O Hf O Hf O O O O O O Hf Hf O O O Hf O Hf O O O O O O O O O O O O Hf O O O Hf Hf Pm O O O O Pm O Pm O Pm O Pm Pm O O Pm O O Pm O", "tags": "11100011000100101010111111001111011110100100110001010000101110011011010122222211221222221121222212211121121121211122221212121121112111112112112111111111111111111111", "positions_angstrom": [[8.975, 4.655, 10.453], [3.166, 5.547, 10.375], [10.024, 4.62, 11.727], [10.055, 2.446, 9.228], [4.059, 4.326, 6.278], [10.076, 6.903, 8.07], [2.031, 6.506, 11.126], [7.542, 2.484, 11.797], [9.13, 8.247, 6.192], [6.52, 6.773, 8.033], [8.006, 0.011, 6.124], [5.262, 9.83, 10.985], [5.602, 4.932, 6.212], [1.937, 6.441, 5.97], [1.454, 7.53, 9.986], [5.473, 0.71, 6.861], [6.225, 3.459, 12.033], [7.048, 4.171, 8.265], [6.73, 6.985, 15.04], [9.766, 10.467, 7.976], [8.997, 0.558, 10.526], [5.632, 8.429, 10.211], [4.423, 0.356, 10.066], [3.466, 1.545, 9.662], [3.96, 3.076, 9.862], [9.37, 4.56, 13.152], [3.003, 5.303, 5.432], [2.064, 6.485, 7.596], [7.942, 0.883, 11.737], [7.784, 4.275, 16.272], [1.559, 3.896, 9.257], [2.445, 3.787, 16.363], [3.913, 1.186, 6.705], [0.197, 6.301, 16.605], [7.53, 5.092, 9.833], [6.626, 0.088, 11.305], [0.672, 5.742, 11.587], [9.46, 9.825, 6.486], [6.324, 4.602, 10.83], [7.665, 1.368, 8.318], [1.809, 9.397, 6.228], [7.666, 6.811, 10.002], [6.841, 5.403, 7.21], [6.835, 9.361, 8.237], [8.51, 0.603, 13.2], [0.854, 2.724, 10.086], [6.793, 7.977, 9.092], [0.389, 10.054, 5.703], [3.007, 0.001, 5.995], [5.087, 9.515, 13.711], [3.948, 2.685, 5.986], [3.114, 4.354, 9.278], [1.074, 7.456, 8.431], [0.328, 6.162, 5.665], [9.141, 1.09, 8.993], [9.542, 6.713, 6.543], [0.038, 9.875, 15.097], [3.537, 4.511, 7.759], [5.333, 0.344, 14.543], [0.094, 2.218, 15.328], [0.437, 3.194, 11.585], [3.166, 1.264, 8.15], [1.465, 8.93, 7.791], [2.187, 0.695, 14.459], [2.701, 7.21, 12.389], [2.218, 7.992, 5.466], [1.377, 0.82, 16.961], [2.639, 4.988, 15.293], [8.254, 5.712, 6.43], [1.992, 1.556, 10.456], [6.946, 0.243, 7.367], [0.824, 0.757, 15.403], [9.897, 8.748, 24.13], [2.894, 2.251, 22.561], [8.142, 4.655, 24.557], [8.146, 0.841, 23.042], [9.892, 2.253, 22.559], [4.644, 0.841, 23.045], [4.251, 7.658, 16.817], [8.349, 6.133, 20.985], [2.894, 7.499, 22.545], [1.145, 9.893, 24.562], [10.002, 4.007, 20.148], [8.148, 9.897, 24.563], [9.896, 4.972, 22.742], [6.396, 8.75, 24.134], [6.394, 10.226, 22.753], [1.147, 6.087, 23.025], [4.775, 0.931, 20.943], [4.259, 9.76, 12.288], [4.642, 9.897, 24.568], [4.469, 6.022, 20.774], [9.9, 7.499, 22.542], [2.896, 3.504, 24.143], [6.395, 3.508, 24.138], [8.143, 2.211, 24.514], [2.927, 1.902, 20.297], [9.894, 3.506, 24.141], [9.897, 10.226, 22.746], [2.442, 8.75, 16.453], [5.103, 10.078, 19.394], [7.639, 6.298, 16.687], [4.647, 2.209, 24.518], [4.972, 9.428, 17.428], [7.153, 2.764, 17.468], [1.146, 0.84, 23.041], [9.886, 2.107, 20.345], [6.47, 1.216, 18.795], [1.145, 7.451, 24.501], [9.895, 5.892, 19.826], [1.146, 4.649, 24.558], [0.667, 2.947, 17.394], [1.924, 3.028, 18.92], [2.771, 4.407, 13.795], [6.395, 4.973, 22.737], [8.148, 7.457, 24.496], [6.391, 2.252, 22.558], [2.897, 4.97, 22.744], [2.938, 7.343, 20.384], [8.146, 6.09, 23.023], [1.424, 6.137, 15.463], [4.647, 4.654, 24.559], [8.488, 6.436, 18.474], [2.895, 8.748, 24.133], [4.384, 3.299, 20.217], [8.043, 10.226, 18.063], [1.141, 2.206, 24.515], [1.184, 6.321, 20.748], [0.036, 4.848, 17.312], [8.098, 1.424, 20.866], [6.397, 7.502, 22.544], [9.478, 2.226, 18.277], [1.097, 1.179, 20.869], [4.579, 8.573, 20.433], [6.775, 3.844, 19.166], [2.036, 9.011, 19.642], [4.649, 7.456, 24.496], [7.829, 8.702, 16.864], [6.256, 2.434, 20.485], [2.895, 10.224, 22.749], [0.493, 7.315, 17.838], [3.525, 0.796, 18.729], [4.646, 6.088, 23.024], [1.122, 9.252, 18.021], [8.128, 9.173, 14.738], [6.366, 8.689, 13.177], [7.768, 1.083, 16.422], [9.889, 10.002, 18.611], [6.989, 9.291, 19.477], [4.204, 4.569, 18.345], [5.793, 6.47, 17.632], [4.024, 0.949, 16.45], [4.879, 2.605, 12.197], [6.516, 7.038, 20.035], [5.262, 2.889, 16.893], [5.369, 6.382, 13.478], [2.809, 2.389, 12.888], [3.965, 5.905, 15.577], [9.456, 6.806, 15.706], [8.407, 2.926, 14.339], [6.476, 4.253, 13.415], [4.209, 8.424, 14.587], [1.876, 8.413, 14.258], [3.281, 6.806, 18.338]]}, "structure_after_r2SCAN": {"cell_angstrom": [10.5, 10.5, 30.0], "elements": "O O Si O Si O Si O O O O Si O Si O O Si O O O O O O Si O O O O Si O O O Si Si Si O O Si O O Si O Si O O Si Si O O Si O Si Si O Si Si O O O O O O O O O O O Si O O Si Si Hf O O Hf O Hf Hf O O O O O O Hf O Hf O O O O O Hf Hf O Hf Hf O O Hf Hf O O Hf Hf Hf O O Hf O Hf O O O O O O Hf Hf O O O Hf O Hf O O O O O O O O O O O O Hf O O O Hf Hf Pm O O O O Pm O Pm O Pm O Pm Pm O O Pm O O Pm O", "tags": "11100011000100101010111111001111011110100100110001010000101110011011010122222211221222221121222212211121121121211122221212121121112111112112112111111111111111111111", "positions_angstrom": [[8.998, 4.644, 10.38], [3.148, 5.59, 10.346], [10.009, 4.63, 11.679], [10.055, 2.446, 9.228], [4.059, 4.326, 6.278], [10.076, 6.903, 8.07], [2.005, 6.544, 11.121], [7.616, 2.32, 11.585], [9.13, 8.247, 6.192], [6.52, 6.773, 8.033], [8.006, 0.011, 6.124], [5.287, 9.747, 10.967], [5.602, 4.932, 6.212], [1.937, 6.441, 5.97], [1.433, 7.556, 9.97], [5.473, 0.71, 6.861], [6.322, 3.22, 12.05], [7.048, 4.171, 8.265], [7.003, 6.952, 15.362], [9.766, 10.467, 7.976], [9.074, 0.427, 10.463], [5.567, 8.394, 10.107], [4.386, 0.327, 10.162], [3.482, 1.54, 9.686], [3.99, 3.078, 9.837], [9.3, 4.628, 13.074], [3.003, 5.303, 5.432], [2.064, 6.485, 7.596], [8.016, 0.74, 11.66], [8.332, 4.005, 16.123], [1.574, 3.867, 9.28], [2.813, 3.48, 16.121], [3.913, 1.186, 6.705], [0.885, 6.177, 16.613], [7.516, 5.069, 9.872], [6.716, -0.103, 11.263], [0.685, 5.69, 11.494], [9.46, 9.825, 6.486], [6.404, 4.539, 10.978], [7.665, 1.368, 8.318], [1.809, 9.397, 6.228], [7.629, 6.783, 10.014], [6.841, 5.403, 7.21], [6.835, 9.361, 8.237], [8.656, 0.54, 13.108], [0.854, 2.709, 10.115], [6.793, 7.977, 9.092], [0.389, 10.054, 5.703], [3.007, 0.001, 5.995], [5.431, 8.969, 13.611], [3.948, 2.685, 5.986], [3.12, 4.362, 9.293], [1.074, 7.456, 8.431], [0.328, 6.162, 5.665], [9.141, 1.09, 8.993], [9.542, 6.713, 6.543], [0.532, 9.8, 14.867], [3.537, 4.511, 7.759], [5.906, -0.342, 14.577], [0.566, 2.1, 14.982], [0.392, 3.171, 11.604], [3.166, 1.264, 8.15], [1.465, 8.93, 7.791], [2.763, 0.632, 14.409], [2.536, 7.306, 12.39], [2.218, 7.992, 5.466], [1.862, 0.736, 16.817], [3.22, 4.762, 15.238], [8.254, 5.712, 6.43], [2.02, 1.573, 10.501], [6.946, 0.243, 7.367], [1.309, 0.671, 15.25], [10.658, 8.055, 23.861], [3.655, 1.558, 22.293], [8.904, 3.962, 24.288], [8.907, 0.148, 22.773], [10.653, 1.56, 22.29], [5.406, 0.148, 22.776], [5.023, 7.269, 16.675], [9.006, 5.281, 20.723], [3.655, 6.806, 22.276], [1.907, 9.2, 24.293], [10.97, 3.253, 19.585], [8.91, 9.204, 24.294], [10.657, 4.279, 22.474], [7.157, 8.057, 23.865], [7.155, 9.533, 22.484], [1.908, 5.394, 22.756], [5.524, 0.371, 20.658], [4.503, 9.484, 12.35], [5.403, 9.204, 24.299], [5.266, 5.456, 20.49], [10.662, 6.806, 22.274], [3.657, 2.811, 23.874], [7.156, 2.815, 23.869], [8.904, 1.518, 24.245], [3.704, 1.397, 20.086], [10.655, 2.812, 23.872], [10.658, 9.533, 22.478], [3.268, 8.718, 16.476], [5.896, 9.551, 19.114], [8.339, 6.038, 16.633], [5.408, 1.516, 24.25], [5.787, 9.071, 17.15], [7.687, 2.387, 17.231], [1.907, 0.147, 22.772], [10.611, 1.316, 20.037], [7.153, 0.782, 18.557], [1.906, 6.758, 24.232], [10.622, 5.198, 19.644], [1.907, 3.956, 24.29], [1.325, 2.767, 17.488], [2.889, 2.626, 18.663], [3.255, 4.421, 13.657], [7.157, 4.28, 22.468], [8.909, 6.764, 24.227], [7.152, 1.559, 22.289], [3.658, 4.276, 22.476], [3.646, 6.78, 20.135], [8.907, 5.397, 22.754], [2.149, 6.013, 15.506], [5.408, 3.96, 24.29], [9.24, 6.129, 18.389], [3.656, 8.055, 23.864], [5.159, 2.77, 20.101], [8.875, 10.019, 18.011], [1.902, 1.513, 24.246], [1.92, 5.622, 20.49], [0.892, 4.823, 17.566], [8.814, 0.775, 20.585], [7.158, 6.809, 22.275], [9.934, 1.728, 17.966], [1.906, 0.612, 20.61], [5.307, 8.003, 20.046], [7.442, 3.408, 18.964], [2.604, 8.402, 19.728], [5.41, 6.763, 24.227], [8.851, 8.58, 16.73], [6.992, 1.949, 20.271], [3.656, 9.531, 22.48], [1.128, 7.52, 17.458], [3.978, 0.043, 18.564], [5.407, 5.395, 22.755], [2.006, 9.201, 18.128], [8.204, 9.379, 14.758], [6.727, 8.187, 13.044], [8.257, 0.787, 16.074], [10.714, 9.976, 18.857], [7.783, 8.839, 19.249], [5.016, 4.2, 18.338], [6.493, 6.091, 17.709], [4.506, 0.526, 16.319], [4.94, 2.416, 12.155], [7.322, 6.607, 19.901], [5.751, 2.45, 16.823], [6.019, 6.003, 13.633], [2.883, 2.389, 12.953], [4.677, 5.399, 15.599], [10.107, 6.279, 15.631], [8.893, 2.725, 14.202], [6.698, 3.792, 13.508], [4.552, 7.839, 14.424], [2.203, 8.191, 14.446], [3.915, 6.329, 18.108]]}, "notes_on_the_results": {"known_limit": "Where our DFT code holds a lanthanide's 4f shell in the core, it uses pslibrary's PAW files with an added f projector. That projector was set by agreement with VASP, so a repeat in VASP isn't wholly independent. "}, "run_times": ["melt and quench of 2 cells with the learned potential PET-MAD, 64 runs (164 atoms): 2,072 to 5,028 s each on 4 vCPUs (AMD EPYC, Intel Xeon).", "r²SCAN relaxation in our DFT code, 128 runs (164 atoms): 156 to 1,005 s each on 16 vCPUs (AMD EPYC, Intel Xeon).", "HSE06 single point in our DFT code, 4 runs (164 atoms): 430 to 716 s each on 16 vCPUs (AMD EPYC, Intel Xeon)."]}